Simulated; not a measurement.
{"formula": "MnPdAuIn", "space_group": "F-43m", "property": "magnetocrystalline anisotropy and orbital moments", "method": {"name": "r²SCAN with spin–orbit coupling, by second variation with a local stand-in for r²SCAN's exchange–correlation kernel in the spins' response", "program": "dft", "known_error": "We haven't tested its orbital moments against measurements."}, "notes": ["Orbital moments are means over a site's atoms, within atomic spheres, in second variation, and positive where parallel to the atom's spin.", "The finest k-mesh has 512 points, with 50 empty bands and a smearing of 0.1 eV.", "The remaining notes are on the crystal's structure and ground state.", "r²SCAN can give a metal moments that are too large, or that the real one lacks, and can choose the wrong order."], "values": {"anisotropy_constant_MJ_per_m3": null, "spin_magnetisation_T": 0.75, "orbital_moments_μB": {"spins along a": {"Mn": -0.005, "Pd": 0.007, "Au": 0.02}}}, "structure": {"cell": {"a": 6.485}, "sites": [["Mn", "4a", 0, 0, 0], ["Pd", "4c", 0.25, 0.25, 0.25], ["Au", "4d", 0.75, 0.75, 0.75], ["In", "4b", 0.5, 0.5, 0.5]], "relaxed_in": "r²SCAN", "starting_structure": "a calculated one from the Alexandria database"}, "ground_state": {"method": "r²SCAN", "program": "dft", "energy_above_hull_meV_per_atom": 49, "magnetic_order": "ferromagnetic"}, "notes_on_the_results": {"notes": ["Spin–orbit coupling is added to the collinear state by second variation. In r²SCAN the spin moments within atomic spheres are Mn 4.25, Pd 0.08, Au 0.04 μB.", "The crystal and its order are cubic, so to second order in the coupling no direction is favoured. The fourth-order constant that is left isn't calculated. In a metal it is usually some hundredths of a MJ/m³, but can be much more where an atom has a large orbital moment."]}, "run_times": {"this_property": ["r²SCAN single point with force-theorem magnetic anisotropy (4 atoms, 8×8×8 k-mesh, spin-polarised): 29 s on 4 vCPUs (AMD EPYC)."]}}